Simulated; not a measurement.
{"film": "amorphous In–Ga–Zn oxide (In:Ga:Zn = 1:3:2)", "defect": "one H in an oxygen vacancy", "method": "Plane-wave PAW DFT in VASP 6.6.1, with the potentials In_d, Ga_d_GW, Zn, O and H, at 450 eV, in a periodic amorphous cell of about 72 metal atoms, made self-consistent at the one k-point (¼, ¼, ¼). Each run begins with a rough one in PBEsol, which in a charged cell gives a BRMIX warning, as it starts from neutral atoms. Every run is a single point at a structure that r²SCAN relaxed in our DFT code, in a cell that a learned potential had quenched. A defect's structure is a minimum from a search about one site. It needn't be the lowest there, nor its charge the stable one. The cell has one defect for about 100 O, and a uniform background cancels any charge. Its O are matched to the perfect film's by the least movement, which also names any vacant site, and a distance from the defect is from the nearest of that site and its H. r²SCAN and LAK are meta-GGAs, and HSE06 is a screened hybrid. A hyperfine coupling, as ESR or ENDOR sees it, is between the cell's one unpaired electron and a nucleus, with the atoms at rest, scalar relativity and no spin–orbit coupling. It has an isotropic (Fermi contact) part and a dipolar one, and its principal values include both. The core's polarisation is included for O, and left out for the metals. The nuclear g-factors are 5.586 for ¹H, −0.758 for ¹⁷O, 1.231 for ¹¹⁵In, 1.344 for ⁶⁹Ga and 0.350 for ⁶⁷Zn, from PySCF's table. An atom's spin is that within its own sphere, so the atoms' spins add up to less than one, and H's small sphere holds only about 37% of a neutral H atom's. The spread is the share of the atoms over which the spin lies, by the participation ratio of their spins' sizes. The pattern's standard deviation is that in field of all the ESR lines together, resolved splittings included, from the couplings of all the cell's In, Ga and H, taken as those isotopes, over all directions, at a g of 2 and in a much greater field. It isn't one line's width, and where one nucleus gives most of it, ESR may see separate lines. In, Ga and Zn count as bonded to O within 2.65, 2.35 and 2.5 Å, and to H within 2.45, 2.2 and 2.25, and H to O within 1.3.", "film's_making": "The film is modelled by 8 cubic, periodic and stoichiometric cells of 168 atoms, with no surface and no hydrogen of their own. A learned potential cooled each from a melt, at 10 K/ps from 1,900 to 700 K, at no pressure. r²SCAN relaxed the cells to zero pressure, though a cube keeps a shear stress of about 1 GPa, and aged them: it put a vacancy (neutral, and +2) or a proton at each O, or a hydride beside each metal atom, relaxed, undid that and relaxed again, and kept any form that was over 0.04 eV lower with no O–O or metal–metal bond. A wider search can still find lower ones. A sputtered or ALD film isn't made so, and its structure may differ.", "known_errors": "Such a form is almost never the stable one, and many sites have none. Of about 2,100, 99% lay over the mean of the two neighbouring charges in HSE06, and a neutral H atom by 1.7 to 3.2 eV. In eight small radicals in r²SCAN, each element's largest principal values were on average within 3% of those of PySCF with all electrons. In another, whose spin lies in a p orbital of O, r²SCAN's isotropic part there was 50% too large, and HSE06's 4%. At a Zn with spin in its d shell, the core's term that is left out can exceed the isotropic coupling. In six defects' cells in r²SCAN, four k-points moved the largest isotropic coupling by at most 3%, though in three the gap closed, so a larger cell, which wasn't tried, might not hold the electron so. LAK's and HSE06's values are at r²SCAN's structure, and would differ at their own. No second code has repeated a film.", "lab_check": "Against the largest principal values at ten nuclei, of interstitial Zn in ZnSe, H in CaF₂, muonium in MgO and the radicals ZnH, GaO and InO, HSE06's median miss was 5%, with eight within 30%, which passes our bars of 15% and three quarters. r²SCAN's was 5%, and LAK's 6%. But the only Ga and In among them, in GaO and InO, were 46 and 68% too small in HSE06, 30 and 44% in r²SCAN, and 10 and 12% in LAK. We found no measured coupling of a vacancy, or in a film.", "series": "Hyperfine couplings: single H atoms in oxygen vacancies in amorphous In–Ga–Zn oxide (In:Ga:Zn = 1:3:2)", "cell": {"name": "cell 4, site 157", "atoms_with_no_defect": "In12 Ga36 Zn24 O96", "side_Å": 12.92, "film's_density_g/cm³": 5.48}, "charge": "0", "hydrogen_is": "H on metal", "metals_about_the_vacant_site_in_the_perfect_film": "Ga3", "atoms_within_4_Å_of_the_defect_or_described_below,_by_their_numbers_in_this_cell,_xyz_in_Å": "the vacant site: 0.08 -0.41 0.17; H 167: 0.00 0.00 0.00; Ga 34: -1.03 1.00 -0.79; Ga 45: 0.91 -0.15 1.74; Ga 13: -0.09 -2.24 0.07; O 153: -0.23 -2.30 -1.79; O 111: 0.06 2.07 -1.86; O 164: -2.01 -0.13 -1.96; O 99: -2.22 1.69 0.37; O 155: 1.65 1.58 1.66; O 115: -0.35 -0.44 3.06; O 157: 2.60 -0.87 1.65; O 119: -1.58 -2.83 0.96; O 94: 1.36 -3.33 0.46; Ga 31: -0.87 -1.18 -3.11; Zn 57: -1.34 -2.22 2.85; Zn 49: 3.13 -2.45 0.66; Ga 42: 1.58 3.31 1.09; O 142: 3.70 1.18 -0.63; Zn 66: 1.40 1.61 -3.32; O 88: 0.23 0.04 -3.95; In 10: -2.28 -4.83 0.39", "about_this_form": ["In r²SCAN this form's highest filled level lies over the conduction edge or within 0.3 eV of it, so in a larger cell the band may take its electrons."], "electrons": "one more than O²⁻, OH⁻, H⁻ and H₂ need", "spin's_spread": {"r²SCAN": 0.054, "LAK": 0.053, "HSE06": 0.049}, "atom_with_the_most_spin_in_its_sphere": {"r²SCAN": "Ga 13", "LAK": "Ga 13", "HSE06": "Ga 13"}, "nuclei,_which_are_any_H_and_the_atoms_with_the_most_spin_or_contact_density": [{"nucleus": "¹H of atom 167", "neighbours_(and_how_many_O_each_metal_has)": "Ga at 1.64 Å (3 O), Ga at 1.97 Å (3 O); nearest O at 2.78 and 2.81 Å", "spin_in_s,_p_and_d": {"r²SCAN": "0.022 0.006 0.000", "LAK": "0.018 0.006 0.000", "HSE06": "0.020 0.007 0.000"}, "isotropic_coupling_MHz": {"r²SCAN": 87, "LAK": 70, "HSE06": 78}, "principal_values_MHz": {"r²SCAN": [74, 75, 112], "LAK": [57, 57, 97], "HSE06": [64, 65, 105]}}, {"nucleus": "⁶⁹Ga of atom 13", "neighbours": "O at 1.84, 1.86 and 1.86 Å; nearest metal Ga at 2.85 Å", "from_the_defect_Å": 1.84, "in_the_perfect_film": "O at 1.83, 1.83, 1.87 and 1.87 Å; nearest metal Ga at 3.00 Å", "moved_from_there_Å": 0.23, "spin_in_s,_p_and_d": {"r²SCAN": "0.077 0.081 0.008", "LAK": "0.081 0.085 0.007", "HSE06": "0.080 0.085 0.010"}, "isotropic_coupling_MHz": {"r²SCAN": 1508, "LAK": 1580, "HSE06": 1537}, "principal_values_MHz": {"r²SCAN": [1454, 1455, 1616], "LAK": [1519, 1522, 1698], "HSE06": [1480, 1482, 1650]}}, {"nucleus": "⁶⁹Ga of atom 34", "neighbours": "O at 1.80, 1.87 and 1.90 Å; H at 1.64 Å; nearest metal Ga at 2.98 Å", "from_the_defect_Å": 1.64, "in_the_perfect_film": "O at 1.80, 1.87, 1.87 and 1.89 Å; nearest metal Ga at 3.05 Å", "moved_from_there_Å": 0.17, "spin_in_s,_p_and_d": {"r²SCAN": "0.043 0.053 0.008", "LAK": "0.045 0.055 0.007", "HSE06": "0.045 0.055 0.008"}, "isotropic_coupling_MHz": {"r²SCAN": 838, "LAK": 846, "HSE06": 850}, "principal_values_MHz": {"r²SCAN": [802, 804, 909], "LAK": [809, 810, 918], "HSE06": [812, 814, 922]}}, {"nucleus": "⁶⁹Ga of atom 45", "neighbours": "O at 1.84, 1.84 and 1.89 Å; H at 1.97 Å; nearest metal Ga at 2.85 Å", "from_the_defect_Å": 1.79, "in_the_perfect_film": "O at 1.84, 1.84, 1.86 and 1.88 Å; nearest metal In at 3.05 Å", "moved_from_there_Å": 0.17, "spin_in_s,_p_and_d": {"r²SCAN": "0.033 0.034 0.014", "LAK": "0.031 0.033 0.013", "HSE06": "0.035 0.037 0.015"}, "isotropic_coupling_MHz": {"r²SCAN": 653, "LAK": 604, "HSE06": 668}, "principal_values_MHz": {"r²SCAN": [621, 627, 711], "LAK": [569, 575, 667], "HSE06": [634, 639, 729]}}, {"nucleus": "¹⁷O of atom 157", "neighbours_(and_how_many_O_each_metal_has)": "Ga at 1.84 Å (3 O), Zn at 1.94 Å (4 O), In at 2.07 Å (5 O)", "from_the_defect_Å": 2.95, "in_the_perfect_film": "Ga at 1.84 Å (4 O), Zn at 1.94 Å (4 O), In at 2.07 Å (5 O)", "moved_from_there_Å": 0.08, "spin_in_s,_p_and_d": {"r²SCAN": "0.006 0.043 0.000", "LAK": "0.006 0.045 0.000", "HSE06": "0.006 0.041 0.000"}, "isotropic_coupling_MHz": {"r²SCAN": -51.1, "LAK": -51.1, "HSE06": -49.9}, "principal_values_MHz": {"r²SCAN": [-42.3, -42.5, -68.6], "LAK": [-42.4, -42.8, -68.1], "HSE06": [-41.0, -41.3, -67.2]}}, {"nucleus": "¹⁷O of atom 94", "neighbours_(and_how_many_O_each_metal_has)": "Ga at 1.83 Å (4 O), Ga at 1.86 Å (3 O), Zn at 1.99 Å (4 O)", "from_the_defect_Å": 3.2, "in_the_perfect_film": "Ga at 1.83 Å (4 O), Ga at 1.87 Å (4 O), Zn at 1.99 Å (4 O)", "moved_from_there_Å": 0.18, "spin_in_s,_p_and_d": {"r²SCAN": "0.008 0.038 0.000", "LAK": "0.008 0.042 0.000", "HSE06": "0.008 0.037 0.000"}, "isotropic_coupling_MHz": {"r²SCAN": -69.5, "LAK": -71.2, "HSE06": -68.6}, "principal_values_MHz": {"r²SCAN": [-61.4, -61.7, -85.5], "LAK": [-63.1, -63.5, -87.0], "HSE06": [-60.4, -60.8, -84.7]}}, {"nucleus": "¹¹⁵In of atom 10", "neighbours": "O at 2.04, 2.09, 2.10, 2.19 and 2.28 Å; nearest metal Ga at 3.10 Å", "from_the_defect_Å": 5.02, "in_the_perfect_film": "O at 2.04, 2.09, 2.09, 2.19 and 2.27 Å; nearest metal Ga at 3.10 Å", "moved_from_there_Å": 0.02, "spin_in_s,_p_and_d": {"r²SCAN": "0.007 0.003 0.001", "LAK": "0.006 0.003 0.001", "HSE06": "0.006 0.003 0.001"}, "isotropic_coupling_MHz": {"r²SCAN": 221, "LAK": 182, "HSE06": 180}, "principal_values_MHz": {"r²SCAN": [217, 218, 228], "LAK": [178, 179, 189], "HSE06": [176, 177, 187]}}], "ESR_pattern's_standard_deviation_mT": {"whole": {"r²SCAN": 78.3, "LAK": 78.6, "HSE06": 78.1}, "without_the_nucleus_that_adds_most": {"r²SCAN": 49.9, "LAK": 46.7, "HSE06": 48.2}}, "run_times": ["r²SCAN single point with spin, and hyperfine couplings, in VASP (168 atoms): 3,446 s on 16 vCPUs (AMD EPYC).", "LAK single point with spin, and hyperfine couplings, in VASP (168 atoms): 2,406 s on 16 vCPUs (Intel Xeon).", "HSE06 single point with spin, and hyperfine couplings, in VASP (168 atoms): 4,044 s on 32 vCPUs (AMD EPYC)."]}